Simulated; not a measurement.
{"formula": "HgCdTe2", "space_group": "Cm", "property": "Raman spectrum", "method": {"name": "harmonic modes at Γ, from force constants by displacements in r²SCAN+rVV10, and Born charges and Raman tensors by perturbation theory in r²SCAN, with Placzek's formula for a powder's areas at 532 nm and 300 K, off resonance", "program": "The DFT code, with our own scripts for the modes, their symmetries and their areas", "known_error": "In our tests on 40 insulators, half of 110 measured Raman lines were met within 1.4%, and nine in ten within 7%."}, "notes": ["Strongest means of largest area. Widths aren't calculated, and a narrow line may stand taller.", "Only a few kinds of bond are examined in naming a mode's motion, so it may also stretch others.", "Stability away from Γ wasn't calculated.", "The values leave out spin–orbit coupling.", "The remaining notes are on the crystal's structure and ground state.", "The ground state's two gaps alone don't show whether spin–orbit coupling has inverted the bands.", "With spin–orbit coupling a gap in r²SCAN+rVV10 is usually too narrow, unless the bands are inverted, so it needn't be nearer the real one than the gap without."], "caution": "Some of these results are doubtful; see the notes after them.", "structure": {"cell": {"a": 15.299, "b": 4.614, "c": 7.979, "beta": 100.05}, "sites": [["Hg", "2a", 0, 0, 0], ["Hg", "2a", 0.25, 0, 0.7497], ["Cd", "2a", 0.5001, 0, 0.4996], ["Cd", "2a", 0.7501, 0, 0.2491], ["Te", "2a", 0.1878, 0, 0.0629], ["Te", "2a", 0.4376, 0, 0.812], ["Te", "2a", 0.6872, 0, 0.5613], ["Te", "2a", 0.9374, 0, 0.3134]], "relaxed_in": "r²SCAN+rVV10", "starting_structure": "a calculated one from the Alexandria database"}, "values": {"lines_allowed_by_symmetry": 21, "strongest_line_cm-1": null, "strongest_line_percent_of_area": null, "strongest_line_efficiency_1e-9_per_cm_per_sr": null, "total_efficiency_1e-9_per_cm_per_sr": null, "lines": [{"frequency_cm-1": 17, "symmetry": "A″", "area_percent_of_strongest": null, "kinetic_energy_and_motion": "Hg 72%, Te 27%"}, {"frequency_cm-1": 20, "symmetry": "A′", "area_percent_of_strongest": null, "kinetic_energy_and_motion": "Hg 50%, Te 33%, Cd 16%"}, {"frequency_cm-1": 24, "symmetry": "A″", "area_percent_of_strongest": null, "kinetic_energy_and_motion": "Hg 36%, Te 33%, Cd 31%"}, {"frequency_cm-1": 28, "symmetry": "A″", "area_percent_of_strongest": null, "kinetic_energy_and_motion": "Cd 54%, Te 44%"}, {"frequency_cm-1": 34, "symmetry": "A′", "area_percent_of_strongest": null, "kinetic_energy_and_motion": "Hg 47%, Te 27%, Cd 26%"}, {"frequency_cm-1": 35, "symmetry": "A′", "area_percent_of_strongest": null, "kinetic_energy_and_motion": "Hg 37%, Cd 33%, Te 29%"}, {"frequency_cm-1": 85, "symmetry": "A′", "area_percent_of_strongest": null, "kinetic_energy_and_motion": "Hg 64%, Te 20%, Cd 16%"}, {"frequency_cm-1": 90, "symmetry": "A′", "area_percent_of_strongest": null, "kinetic_energy_and_motion": "Hg 44%, Cd 29%, Te 27%"}, {"frequency_cm-1": 97, "symmetry": "A′", "area_percent_of_strongest": null, "kinetic_energy_and_motion": "Cd 45%, Te 32%, Hg 23%"}, {"frequency_cm-1": 116, "symmetry": "A″", "area_percent_of_strongest": null, "kinetic_energy_and_motion": "Te 67%, Hg 28%; stretches Hg–Te"}, {"frequency_cm-1": 119, "symmetry": "A′", "area_percent_of_strongest": null, "kinetic_energy_and_motion": "Te 73%, Hg 20%; stretches Hg–Te"}, {"frequency_cm-1": 123, "symmetry": "A′", "area_percent_of_strongest": null, "kinetic_energy_and_motion": "Te 66%, Cd 19%, Hg 16%; stretches Hg–Te"}, {"frequency_cm-1": 124, "symmetry": "A″", "area_percent_of_strongest": null, "kinetic_energy_and_motion": "Te 74%, Hg 25%; stretches Hg–Te"}, {"frequency_cm-1": 125, "symmetry": "A′", "area_percent_of_strongest": null, "kinetic_energy_and_motion": "Te 83%; stretches Hg–Te"}, {"frequency_cm-1": 137, "symmetry": "A′", "area_percent_of_strongest": null, "kinetic_energy_and_motion": "Te 75%, Cd 18%; stretches Cd–Te and Hg–Te"}, {"frequency_cm-1": 139, "symmetry": "A′", "area_percent_of_strongest": null, "kinetic_energy_and_motion": "Te 55%, Cd 43%; stretches Cd–Te"}, {"frequency_cm-1": 142, "symmetry": "A′", "area_percent_of_strongest": null, "kinetic_energy_and_motion": "Te 64%, Cd 34%; stretches Cd–Te"}, {"frequency_cm-1": 146, "symmetry": "A″", "area_percent_of_strongest": null, "kinetic_energy_and_motion": "Te 55%, Cd 44%; stretches Cd–Te"}, {"frequency_cm-1": 147, "symmetry": "A″", "area_percent_of_strongest": null, "kinetic_energy_and_motion": "Te 56%, Cd 44%; stretches Cd–Te"}, {"frequency_cm-1": 150, "symmetry": "A′", "area_percent_of_strongest": null, "kinetic_energy_and_motion": "Te 64%, Cd 35%; stretches Cd–Te"}, {"frequency_cm-1": 151, "symmetry": "A′", "area_percent_of_strongest": null, "kinetic_energy_and_motion": "Te 64%, Cd 34%; stretches Cd–Te"}], "optical_modes_by_where_symmetry_allows_them": {"Raman and infrared": "14A′ + 7A″"}, "mean_electronic_permittivity": 10.69}, "ground_state": {"method": "r²SCAN+rVV10", "program": "dft", "energy_above_hull_meV_per_atom": 5, "magnetic_order": "none"}, "notes_on_the_results": {"notes": ["In r²SCAN+rVV10 the least direct gap is only 0.32 eV, under our limit of 0.7 eV, below which a response of third order depends strongly on the gap, and may not be converged. So the lines' areas are unsettled, and nothing that rests on them counts as a value.", "Its lines under 50 cm⁻¹ aren't counted among the strongest, in the shares or in the efficiencies. They lie close to the laser's own line, and their areas go nearly as the inverse square of an unsure frequency. As calculated, and in percent of the strongest line above 50 cm⁻¹, those areas are 19 at 17, 54 at 20, 798 at 24, 20 at 28, 475 at 34 and 365 at 35 cm⁻¹.", "By the unsettled areas, the line of largest area above 50 cm⁻¹, at 85 cm⁻¹ and of symmetry A′, has an efficiency of 499 × 10⁻⁹ per cm and steradian, and 31% of the area of all the transverse lines above 50 cm⁻¹. Together, they have 1599 × 10⁻⁹ per cm and steradian.", "In the vibration at 85 cm⁻¹, with the largest move of an atom taken as 0.1 Å, the first-order changes of length include −0.03 to +0.04 Å for Cd–Te (2.82 Å long) and −0.07 to +0.07 Å for Hg–Te (2.83 Å long).", "With a least direct gap of only 0.32 eV in r²SCAN+rVV10, the Raman strengths are rough, and in our test a gap of 1.2 eV gave ZnO the wrong strongest line. They grow fast as a gap narrows, so any error in the gap shows in them, and a laser of 2.33 eV that is near the real gap, or above it, gives other strengths, by resonance.", "The lowest frequency is too near zero to tell whether the crystal would distort, since for such a vibration a real one under 20 cm⁻¹ can't be told from an imaginary one.", "Polar modes are given at their transverse frequencies, with only the Raman area that is scattered within about 15 cm⁻¹ of those. Their longitudinal and oblique waves scatter at other frequencies, up to 158 cm⁻¹, and are left out of the lines, the total and the shares.", "The remaining notes are on the crystal's structure and ground state.", "In r²SCAN+rVV10, a gap as narrow as this crystal's is often half the real one, or less."]}, "run_times": {"this_property": ["r²SCAN+rVV10 finite-difference Γ-point phonons with their ground state (8 atoms, 128 k-points): 3.8 min on 16 vCPUs (AMD EPYC).", "r²SCAN DFPT permittivity and Born charges with their ground state (8 atoms, 128 k-points, 507-point k-mesh for the density and further k-points of its own for the field's response): 1.9 min on 16 vCPUs (AMD EPYC).", "r²SCAN DFPT Raman tensors and χ⁽²⁾ with their ground state (8 atoms, 75 k-points, 486-point k-mesh for the density and further k-points of its own for the field's response): 99 min on 16 vCPUs (AMD EPYC).", "Together these used 28 vCPU-hours."]}}